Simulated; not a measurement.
{"formula": "Hf3TiSe8", "space_group": "R-3m", "property": "refractive index and optical absorption", "method": {"name": "r²SCAN+rVV10 by independent particles, moved to HSE06's gap, without excitons, local fields, phonons or spin–orbit coupling", "program": "dft", "known_error": "In our tests on 54 crystals with direct gaps over 1.2 eV, it missed the refractive index measured below the gap by 3% on average, while Abbe numbers were about a quarter too high, and absorption near the edge was often only half the measured."}, "notes": ["The remaining notes are on the crystal's structure and ground state.", "The ground state's two gaps alone don't show whether spin–orbit coupling has inverted the bands.", "With spin–orbit coupling a gap in r²SCAN+rVV10 is usually too narrow, unless the bands are inverted, so it needn't be nearer the real one than the gap without."], "caution": "Some of these results are doubtful; see the notes after them.", "values": {"refractive_index_at_long_wavelengths": 3.35, "electronic_permittivity": 11.2, "refractive_index_at_589_nm": 4.45, "refractive_index_at_589_nm_by_polarisation": {"across c": 4.89, "along c": 3.44}, "birefringence_at_long_wavelengths": 0.817, "birefringence_at_589_nm": 1.455, "abbe_number": null, "onset_of_direct_absorption_at_1_per_μm_eV": 0.78, "onset_above_band_gap_eV": 0.09, "onset_of_direct_absorption_at_10_per_μm_eV": 1.79, "direct_absorption_at_589_nm_per_μm": 21, "efficiency_of_an_ideal_solar_cell_0.5_μm_thick_by_direct_absorption_percent": 21.0}, "structure": {"cell": {"a": 7.416, "c": 19.002}, "sites": [["Hf", "9d", 0.5, 0, 0.5], ["Ti", "3b", 0, 0, 0.5], ["Se", "6c", 0, 0, 0.2496], ["Se", "18h", 0.162, 0.838, 0.5809]], "relaxed_in": "r²SCAN+rVV10", "starting_structure": "a calculated one from the Alexandria database"}, "ground_state": {"method": "r²SCAN+rVV10", "program": "dft", "energy_above_hull_meV_per_atom": 21, "magnetic_order": "none"}, "notes_on_the_results": {"notes": ["Every transition is moved up by 0.40 eV, which makes the least direct gap 0.69 eV, as in HSE06. That is also its band gap.", "The transition across r²SCAN+rVV10's least direct gap, at Γ, is weak: its Kane energy 2|p|²/m is 0.14 eV, as a mean over polarisations (0.21 across c and 0.00 along c). Several states lie at each end, and the Kane energy is summed over those at one end. The first transition at that point whose mean Kane energy is 1 eV or more lies 0.90 eV higher.", "Some polarisation reaches 1 per μm at 0.74 eV, and at 1.57 eV all of them do, a spread of 0.83 eV. By axis, it is first reached at 0.74 eV across c and 1.57 eV along c.", "Up to 8 eV, the mean ε₂, smoothed by 0.1 eV, has peaks of 19 at 2.3 eV, 6.5 at 4.3 eV and 8.5 at 5.9 eV.", "Light of 589 nm lies above the direct gap, so the index there is the real part of a complex one, which we haven't tested and which can change fast with the wavelength. The mean index doesn't rise from 656 nm to 486, where it is 4.15 and 2.69, so it has no Abbe number.", "Sunlight (AM1.5G) offers 60.9 mA/cm² above the band gap of 0.69 eV, of which a film 500 nm thick on a mirror, with no reflection at its front, absorbs 55.2. With only the radiative loss of a perfect absorber with that gap, a film's efficiency would be 21.0%. That is as uncertain as the absorption near the edge.", "The shift exceeds the gap that it corrects, so the strength of the absorption near the edge is uncertain. Local fields would lower the index and the absorption most for light polarised perpendicular to its layers. In our tests on four layered semiconductors, that index less the one within the layers was 0.2 to 0.6 too high, so a large birefringence may be half the real one, and a small one many times too small or of the wrong sign.", "Spin–orbit coupling, which is left out, narrows the least direct gap by 0.21 eV, and may move the onsets by as much. A solar cell's efficiency could be far from this one.", "The onsets share the error of HSE06's gap. In our tests on 27 semiconductors to which it gave under 1 eV, HSE06 missed the measured gap by 0.2 eV on average.", "The remaining notes are on the crystal's structure and ground state.", "In r²SCAN+rVV10, a gap as narrow as this crystal's is often half the real one, or less."]}, "run_times": {"this_property": ["HSE06 single point with band energies, 2 runs (12 atoms, 4×4×4 k-mesh): 46 s (bands at 1 k-point) and 46 s (bands at 3 k-points) on 16 vCPUs (Intel Xeon).", "HSE06 single point (12 atoms, 4×4×4 k-mesh): 54 s on 16 vCPUs (Intel Xeon).", "r²SCAN+rVV10 single point with independent-particle optics (12 atoms, 5×5×5 k-mesh, 185 bands, k·p interpolation between the k-points): 46 s on 4 vCPUs (AMD EPYC).", "r²SCAN+rVV10 single point with independent-particle optics (12 atoms, 5×5×5 k-mesh, 1 k-point for the optics, 36 empty bands): 23 s on 4 vCPUs (AMD EPYC).", "Together these used 44 vCPU-minutes."]}}